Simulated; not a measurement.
{"formula": "SnBi", "space_group": "P4/nmm", "property": "orbital make-up of the electronic states", "method": {"name": "r²SCAN+rVV10, with Löwdin's projections of the states", "program": "our DFT code", "known_error": "In our tests on 61 crystals, our DFT code and VASP agreed within 0.05 eV on a centre and 1 point on a share nine times in ten, but another choice of orbitals often changes a share by 10 to 60% of itself, and typically moves a centre by 0.1 eV, or by 0.3 for an early metal's d and 0.7 for a metal's p."}, "notes": ["Our DFT code projects the states on free atoms' orbitals, made orthogonal by Löwdin's method, and our own script averages over energy, so counts and shares are approximate.", "A shell's centre is the mean energy of the middle 80% of its filled states, over all its element's atoms, and its marks are the means around their 10% and 90% points. Its count includes its share of the bonds, so a formally empty shell has one too.", "Energies are from the Fermi level, and states are counted down to −17 eV. A shell may have gaps between its marks, so its centre is a mean and needn't be a level. Weight in a distant band can pull a mark far out, and the centre too.", "Densities of states are of both spins, and are converged to about 5%, except beside narrow peaks and in dips. Those at the Fermi level are averaged over about 0.1 eV, so beside a steep edge they take in its tail.", "The rest of the states lies in shells that aren't named, such as most elements' outer s, or in no orbital, as between the atoms.", "These states are calculated without spin–orbit coupling, which would split Bi 6p and Sn 5p."], "caution": "The crystal's structure or ground state is in some doubt; see the notes after the results.", "values": {"filled_shells": {"Sn 5s": {"electrons_per_atom": 1.7, "centre_eV": -6.72, "lower_mark_eV": -9.7, "upper_mark_eV": -2.1}, "Sn 5p": {"electrons_per_atom": 2.2, "centre_eV": -3.19, "lower_mark_eV": null, "upper_mark_eV": -0.8}, "Bi 6s": {"electrons_per_atom": 1.8, "centre_eV": -10.87, "lower_mark_eV": -12.2, "upper_mark_eV": -5.3}, "Bi 6p": {"electrons_per_atom": 3.1, "centre_eV": -2.86, "lower_mark_eV": -7.1, "upper_mark_eV": -0.9}}, "states_at_the_fermi_level_per_eV_per_atom": 0.37, "mean_states_per_eV_per_atom_in_ranges_from_the_fermi_level": {"−1.5 to 0 eV": 0.49, "−0.3 to 0 eV": 0.37, "0 to 0.3 eV": 0.34, "0 to 1.5 eV": 0.47}, "shares_at_the_fermi_level_percent": {"Sn 5p": 40, "Bi 6p": 38, "Sn 5s": 15, "Bi 6s": 4, "the rest": 3}, "states_at_the_fermi_level_per_eV_per_atom_of_its_element": {"Sn 5s": 0.11, "Sn 5p": 0.3, "Bi 6s": 0.028, "Bi 6p": 0.28}}, "structure": {"origin_choice": 2, "cell": {"a": 5.242, "c": 4.518}, "sites": [["Sn", "2a", 0.75, 0.25, 0], ["Bi", "2c", 0.25, 0.25, 0.3681]], "relaxed_in": "r²SCAN+rVV10", "starting_structure": "a calculated one from the Alexandria database"}, "ground_state": {"method": "r²SCAN+rVV10", "program": "our DFT code", "energy_above_hull_meV_per_atom": 86, "magnetic_order": "none"}, "notes_on_the_results": {"notes": ["Part of Sn 5p lies far down, among the s bands, which pull its lower mark down to −10.1 eV, so that isn't given as a value.", "Within 1.5 eV of the Fermi level the density of states, per eV and atom and averaged over about 0.1 eV, is highest (0.74) at the lower end of that range. Within 1.5 eV of the Fermi level it is lowest (0.24) at −0.50 eV.", "The remaining notes are on the crystal's structure and ground state.", "Another structure of this formula, one built by analogy in space group Fm-3m, lies 18 meV per atom below the crystal."]}, "run_times": {"this_property": ["Our DFT code, r²SCAN+rVV10 single point with density of states (4 atoms, 392 k-points, 2,535-point k-mesh for the density of states): 48 s on 4 vCPUs (Intel Xeon)."]}}